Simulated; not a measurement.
{"formula": "Ca10(AsO4)6Se", "space_group": "P-3", "property": "lattice thermal conductivity", "of": {"temperature_K": 600}, "method": {"name": "the phonons' Boltzmann equation with three-phonon, four-phonon and isotope scattering, and wave-like tunnelling between branches, on forces from r²SCAN", "program": "The DFT code, phono3py 4.13 and FourPhonon 1.3, with our own scripts for the force constants", "known_error": "In our tests near 300 K, some in PBEsol, crystals that were too anharmonic for this method or had imaginary modes came out at 0.3 to 4 times the measured value."}, "notes": ["The crystal is taken as perfectly ordered, and any mixing of its elements on one kind of site, as in a solid solution, would usually lower the conductivity, and greatly if their masses differ widely.", "An element's sites are numbered in the order in which the structure lists them.", "Wavevectors q are in the reciprocal axes of the conventional cell.", "The remaining notes are on the crystal's structure and ground state.", "The gap in r²SCAN is typically 20 to 30% too narrow, by our tests."], "caution": "Some of these results are doubtful; see the notes after them.", "structure": {"cell": {"a": 9.757, "c": 6.983}, "sites": [["Ca", "2d", "1/3", "2/3", 0.0012], ["Ca", "2d", "1/3", "2/3", 0.4845], ["Ca", "6g", 0.019, 0.2628, 0.2588], ["As", "6g", 0.025, 0.3995, 0.7513], ["O", "6g", 0.0712, 0.2932, 0.5997], ["O", "6g", 0.1005, 0.402, 0.9683], ["O", "6g", 0.1158, 0.5932, 0.6871], ["O", "6g", 0.1742, 0.688, 0.252], ["Se", "1a", 0, 0, 0]], "relaxed_in": "r²SCAN", "starting_structure": "a guess, made by putting other elements into another crystal's structure, and relaxing or resizing it with learned potentials"}, "values": {"conductivity_W_per_m_K": null}, "ground_state": {"method": "r²SCAN", "program": "dft", "energy_above_hull_meV_per_atom": 0, "magnetic_order": "none"}, "notes_on_the_results": {"notes": ["The conductivity isn't settled, since at 600 K the calculated widths of its phonons are on average 8.5% of their frequencies, and we trust this perturbation theory only up to 8%. The fitted force constants give no imaginary phonon.", "The solution itself came to 1.08 W/(m K), as a mean over directions. That and the figures below may be far off, and count as no values. In our tests, crystals that were too anharmonic mostly came out at 0.4 to 0.9 times their measured conductivities, but CuI at 4 times. The force constants were fitted to the forces in 48 randomly displaced supercells, with Born charges found by perturbation theory with r²SCAN.", "By direction, the solution came to 1.04 W/(m K) in the plane of a and b, and 1.16 along c.", "The heat capacity is 2.71 MJ/(m³ K). In displacements as large as classical thermal motion's, the cubic forces are 21% of the harmonic ones. The strongest bonds set that figure, which says little of a loosely held atom. Over all the modes, most of which carry little heat, the phonons' widths are on average 8.5% of their frequencies. Four-phonon collisions make 26% of the scattering of those that carry the heat.", "Half of the heat is carried by phonons below 60 cm⁻¹, and nine tenths below 226, in a spectrum that reaches 909 and whose widest gap runs from 508 to 794. Half is carried by free paths of over 2.9 nm, in modes that hold 0.59% of the heat capacity. Half is carried by phonons that are faster than 2.4 km/s, and half by those that live longer than 1.1 ps. These medians follow whichever modes still carry the heat, so more scattering can raise them.", "By frequency, in steps of 50 cm⁻¹ from zero, the shares of the heat are 41, 33, 9, 5, 3, 2, 0, 1 and 1%, with 4% above 450. By branch, counted from the lowest at each wavevector, the first 6 carry 17, 28, 7, 3, 11 and 1%, and the other 117 together 31%.", "These are the 8 modes with the largest shares of the heat on this mesh of 125 wavevectors, each with its number of equivalent wavevectors, its frequency, speed and lifetime, and their joint share: branch 2 at q = (1/5, 0, 0), ×6, 25 cm⁻¹, 3.0 km/s, 6.2 ps, 8.8%; branch 1 at q = (1/5, 0, 0), ×6, 24 cm⁻¹, 2.9 km/s, 6.2 ps, 8.4%; branch 2 at q = (0, 1/5, 1/5), ×6, 41 cm⁻¹, 3.2 km/s, 2.3 ps, 4.0%; branch 5 at q = (0, 0, 1/5), ×2, 60 cm⁻¹, 5.8 km/s, 1.4 ps, 3.7%; branch 2 at q = (0, 0, 1/5), ×2, 30 cm⁻¹, 3.1 km/s, 4.3 ps, 3.0%; branch 1 at q = (0, 0, 1/5), ×2, 30 cm⁻¹, 3.1 km/s, 4.3 ps, 3.0%; branch 5 at q = (0, 1/5, 1/5), ×6, 70 cm⁻¹, 4.1 km/s, 1.1 ps, 3.0%; branch 3 at q = (1/5, 0, 0), ×6, 42 cm⁻¹, 3.4 km/s, 1.4 ps, 2.6%. The modes nearest Γ also stand for the longer waves that the mesh misses, so their shares, and those of the lowest frequencies, depend on the mesh. The four-phonon rates are sampled at random, so the lifetime and share of a mode that is scattered mostly that way can be far off.", "It would be 13% higher without four-phonon scattering, the same with one isotope of each element, and the same by relaxation times. Tunnelling between modes gives 68% of it, or 0.73 W/(m K), which is left out of the shares of the heat above. Our own correction for the longest sound waves, which phono3py's mesh samples poorly, gives 6% of the conductivity. In grains of 100 nm, whose walls scatter every phonon, it is 1.06 W/(m K), or 98% as much. That includes 0.73 W/(m K) of tunnelling, which was calculated again with the walls' scattering added to the modes' widths. Of the heat in those grains, tunnelling aside, half is carried below 61 cm⁻¹ and nine tenths below 239, and the lowest three branches carry 51%. With tunnelling, the conductivity within such a grain is 1.02 W/(m K) along a, 1.02 along b and 1.14 along c. Tunnelling isn't calculated again for the mean values without four-phonon scattering and with one isotope of each element, but is held at 0.73 W/(m K).", "By the fitted force constants, the lowest optical mode at Γ is 54 cm⁻¹, with 45% of its kinetic energy on O (21% on O1 and 13% on O3), 27% on Ca (20% on Ca3) and 22% on As; and the lowest mode of the waves that double the cell, at L, is 41 cm⁻¹, with 51% of its kinetic energy on O (30% on O1), 22% on Ca (19% on Ca3), 15% on As and 12% on Se. A mode can be low because its atoms are heavy, so these shares needn't show which atom is held most loosely.", "At 600 K its phonons are strongly damped. Heat then also shifts their frequencies, which is left out, and can change the value by a third or more.", "A separate calculation of its harmonic spectrum, by frozen waves, found no imaginary mode at its own wavevectors."]}, "run_times": {"this_property": ["Drawing of randomly displaced supercells: 6 s on 4 vCPUs (AMD EPYC).", "r²SCAN single point, 52 runs: from 9 s (164 atoms, 1 k-point) to 50 s (205 atoms, 2 k-points) on 16 vCPUs, summing to 20 min.", "r²SCAN DFPT permittivity and Born charges with their ground state (41 atoms, 24 k-points, further k-points of its own for the field's response): 36 s on 16 vCPUs (AMD EPYC).", "phono3py and FourPhonon, phonon Boltzmann transport with three-phonon scattering and randomly sampled four-phonon processes, after a fit of force constants to given forces (41 atoms, 125 three-phonon q-points): 7.5 min on 16 vCPUs (AMD EPYC).", "Together these used 7.5 vCPU-hours."]}}